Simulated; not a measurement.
{"formula": "BiCuZrS4", "space_group": "Imma", "property": "Seebeck coefficient against doping and temperature", "of": {"carriers": "electrons"}, "method": {"name": "Boltzmann equation at a constant relaxation time, on HSE06's bands with spin–orbit coupling, as our own script fitted them to its levels and r²SCAN's", "program": "The DFT code and BoltzTraP2 26.3.1", "known_error": "In our tests on 16 doped crystals with gaps under 1 eV in r²SCAN, it missed 66 measured coefficients by 20 μV/K in the median, and nine in ten by under 70."}, "notes": ["BoltzTraP2 interpolated the bands from 243 k-points that symmetry leaves distinct, and misses further points near the edges by about 1 meV.", "Each mass is that of one parabolic band with as many electrons and the same conductivity or Seebeck coefficient. Those are of the electrons alone, and count the undoped crystal's own among them.", "While one sign of carrier conducts, the coefficient depends on how the relaxation time changes with energy, and not on its length. The second set of values has scattering in proportion to the density of states, which in doped crystals missed measurements by more, nearly always falling short, and sometimes had the wrong sign.", "Doping only moves the Fermi level in the static crystal's bands, which is crude at 10²¹ per cm³. Phonon drag and polarons are left out, and whether the crystal can be so doped or so heated isn't calculated.", "The remaining notes are on the crystal's structure and ground state.", "r²SCAN puts Cu's and Ag's filled d levels too high, so such a compound's gap is typically 0.6 to 1.1 eV too narrow, and can close."], "caution": "Some of these results are doubtful; see the notes after them.", "structure": {"cell": {"a": 7.525, "b": 7.606, "c": 10.916}, "sites": [["Bi", "4a", 0, 0, 0], ["Cu", "4e", 0, 0.25, 0.6227], ["Zr", "4c", 0.25, 0.25, 0.25], ["S", "8h", 0, 0.0115, 0.2551], ["S", "8i", 0.2327, 0.25, 0.4845]], "relaxed_in": "r²SCAN", "starting_structure": "a calculated one from the Alexandria database"}, "values": {"net_doping_per_cm3": [1e+18, 1e+19, 1e+20, 1e+21], "seebeck_coefficient_microvolt_per_K": {"300 K": [-394, -207, -85, -22], "600 K": [-513, -320, -160, -46], "900 K": [-483, -390, -211, -68]}, "seebeck_coefficient_with_scattering_by_density_of_states_microvolt_per_K": {"300 K": [-332, -149, -21, -6], "600 K": [-427, -234, -74, -16], "900 K": [-451, -296, -123, -31]}, "seebeck_coefficient_by_axis_microvolt_per_K": {"a": {"300 K": [-406, -219, -98, -28], "600 K": [-534, -341, -178, -58], "900 K": [-560, -414, -231, -84]}, "b": {"300 K": [-392, -206, -85, -13], "600 K": [-510, -317, -156, -27], "900 K": [-512, -382, -201, -41]}, "c": {"300 K": [-375, -186, -42, -3], "600 K": [-460, -265, -90, -8], "900 K": [-137, -310, -131, -19]}}, "conductivity_over_relaxation_time_1e18_per_ohm_m_s": {"300 K": [0.061, 0.6, 5.1, 35], "600 K": [0.054, 0.53, 4.8, 34], "900 K": [0.056, 0.47, 4.4, 32]}, "conductivity_over_relaxation_time_by_axis_1e18_per_ohm_m_s": {"a": {"300 K": [0.07, 0.7, 7.1, 63], "600 K": [0.07, 0.7, 7.0, 63], "900 K": [0.079, 0.69, 6.8, 62]}, "b": {"300 K": [0.078, 0.76, 6.4, 38], "600 K": [0.067, 0.66, 6.0, 36], "900 K": [0.067, 0.58, 5.3, 33]}, "c": {"300 K": [0.035, 0.33, 1.9, 2.8], "600 K": [0.024, 0.23, 1.5, 2.8], "900 K": [0.023, 0.15, 1.1, 2.7]}}, "undoped_seebeck_coefficient_microvolt_per_K": {"600 K": -75, "900 K": -68}, "undoped_seebeck_coefficient_with_scattering_by_density_of_states_microvolt_per_K": {"600 K": -432, "900 K": -313}, "undoped_seebeck_coefficient_by_axis_microvolt_per_K": {"a": {"600 K": -417, "900 K": -363}, "b": {"600 K": -322, "900 K": -235}, "c": {"600 K": 534, "900 K": 476}}, "undoped_conductivity_over_relaxation_time_1e18_per_ohm_m_s": {"600 K": 0.00084, "900 K": 0.028}, "undoped_conductivity_over_relaxation_time_by_axis_1e18_per_ohm_m_s": {"a": {"600 K": 0.00084, "900 K": 0.031}, "b": {"600 K": 0.00086, "900 K": 0.029}, "c": {"600 K": 0.00082, "900 K": 0.026}}, "undoped_carriers_of_each_sign_per_cm3": {"600 K": 8700000000000000.0, "900 K": 3.4e+17}, "fermi_level_above_the_conduction_band_bottom_eV": {"300 K": [-0.05, 0.02, 0.14, 0.43], "600 K": [-0.17, -0.04, 0.11, 0.42], "900 K": [-0.31, -0.14, 0.07, 0.41]}, "conductivity_mass_in_electron_masses": {"300 K": [0.46, 0.47, 0.55, 0.81], "600 K": [0.52, 0.53, 0.59, 0.83], "900 K": [0.59, 0.6, 0.64, 0.87]}, "seebeck_mass_in_electron_masses": {"300 K": [0.46, 0.47, 0.65, 0.73], "600 K": [0.58, 0.6, 0.72, 0.77], "900 K": [0.69, 0.7, 0.76, 0.78]}, "highest_power_factor_over_relaxation_time_1e10_W_per_m_K2_s": {"300 K": 5.1, "600 K": 14, "900 K": 23}, "doping_at_that_power_factor_per_cm3": {"300 K": 2e+20, "600 K": 2e+20, "900 K": 3e+20}, "seebeck_coefficient_at_that_power_factor_microvolt_per_K": {"300 K": -67, "600 K": -114, "900 K": -142}, "with_a_coefficient_of_at_least_100_microvolt_per_K": {"highest_power_factor_over_relaxation_time_1e10_W_per_m_K2_s": {"300 K": 3.3}, "doping_at_that_power_factor_per_cm3": {"300 K": 6e+19}, "seebeck_coefficient_at_that_power_factor_microvolt_per_K": {"300 K": -100}}, "gap_of_these_bands_eV": 0.87}, "ground_state": {"method": "r²SCAN", "program": "dft", "energy_above_hull_meV_per_atom": 17, "magnetic_order": "none"}, "notes_on_the_results": {"notes": ["The bands are r²SCAN's, corrected by a fit to HSE06's own levels at 36 k-points. Near the edges the fit misses a point that is left out of it by about 6 meV, on average.", "The bands have a gap of 0.87 eV, against a gap of 0.38 eV in r²SCAN with spin–orbit coupling.", "Within 0.3 eV of their bottom, the conduction bands have minima at Γ (one valley).", "The undoped crystal's own electrons and holes change the coefficient by 10 μV/K or more up to 10¹⁸ per cm³ at 900 K, and the second set's often at heavier doping and lower temperature too. Those values hang on the gap, and on giving electrons and holes the same relaxation time.", "The undoped values hang on the gap, and the coefficient above all on the assumption that electrons and holes have the same relaxation time. At 600 K they hold only for a perfect crystal, since a real one's defects can outnumber so few carriers. At 300 K the gap is too wide for the sums to give them.", "The values without an axis are for grains of all orientations side by side. It can conduct under 5% as well along c as it does at best, so the coefficient there is of little use, and a few carriers of the other sign can set it.", "The highest power factor is sought among the dopings of 10¹⁷ to 10²¹ per cm³ that give the coefficient the carriers' own sign, and leave the Fermi level within 0.5 eV of the gap. At 300 K its coefficient is under 100 μV/K in size, so the carriers' own conduction of heat would leave a poor thermoelectric."]}, "run_times": {"this_property": ["r²SCAN+SOC single point with band energies, 7 runs (14 atoms, 72 k-points): from 15 s (bands at 35 k-points) to 93 s (bands at 96 k-points) on 16 vCPUs, summing to 5.0 min.", "Gaussian-process model of a hybrid's correction to the bands, 3 runs: 1 to 2 s each on 4 vCPUs (AMD EPYC), summing to 4 s.", "HSE06+SOC single point with band energies, 2 runs (14 atoms, 16 k-points, light settings): 93 s (bands at 12 k-points) and 1.7 min (bands at 18 k-points) on 16 vCPUs (AMD EPYC).", "BoltzTraP2, band interpolation and Boltzmann transport (14 atoms, 10 bands, 243 irreducible k-points): 10 s on 4 vCPUs (AMD EPYC).", "BoltzTraP2, band interpolation and search for valleys (14 atoms, 10 bands, 243 irreducible k-points): 6 s on 4 vCPUs (AMD EPYC).", "Together these used 2.2 vCPU-hours."]}}